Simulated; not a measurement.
{"formula": "MgPd4Te", "space_group": "Amm2", "property": "orbital make-up of the electronic states", "method": {"name": "r²SCAN, with Löwdin's projections of the states", "program": "our DFT code", "known_error": "In our tests on 61 crystals, our DFT code and VASP agreed within 0.05 eV on a centre and 1 point on a share nine times in ten, but another choice of orbitals often changes a share by 10 to 60% of itself, and typically moves a centre by 0.1 eV, or by 0.3 for an early metal's d and 0.7 for a metal's p."}, "notes": ["Our DFT code projects the states on free atoms' orbitals, made orthogonal by Löwdin's method, and our own script averages over energy, so counts and shares are approximate.", "A shell's centre is the mean energy of the middle 80% of its filled states, over all its element's atoms, and its marks are the means around their 10% and 90% points. Its count includes its share of the bonds, so a formally empty shell has one too.", "Energies are from the Fermi level, and states are counted down to −12 eV, or −17 for Te 5s and Te 5p. A shell may have gaps between its marks, so its centre is a mean and needn't be a level. Weight in a distant band can pull a mark far out, and the centre too.", "Densities of states are of both spins, and are converged to about 5%, except beside narrow peaks and in dips. Those at the Fermi level are averaged over about 0.1 eV, so beside a steep edge they take in its tail.", "The rest of the states lies in shells that aren't named, such as most elements' outer s, or in no orbital, as between the atoms. Most metals' empty p shells aren't projected on, so their neighbours' counts and shares take in part of that weight.", "These states are calculated without spin–orbit coupling, which would split Te 5p."], "values": {"filled_shells": {"Pd 4d": {"electrons_per_atom": 9.5, "centre_eV": -2.79, "lower_mark_eV": -4.6, "upper_mark_eV": -1.1}, "Te 5s": {"electrons_per_atom": 1.8, "centre_eV": -12.62, "lower_mark_eV": -13.4, "upper_mark_eV": -4.2}, "Te 5p": {"electrons_per_atom": 4.1, "centre_eV": -5.21, "lower_mark_eV": -6.8, "upper_mark_eV": -1.1}}, "states_at_the_fermi_level_per_eV_per_atom": 0.38, "mean_states_per_eV_per_atom_in_ranges_from_the_fermi_level": {"−1.5 to 0 eV": 0.97, "−0.3 to 0 eV": 0.36, "0 to 0.3 eV": 0.39, "0 to 1.5 eV": 0.32}, "shares_at_the_fermi_level_percent": {"Pd 4d": 45, "Te 5p": 20, "Te 5s": 4, "the rest": 31}, "states_at_the_fermi_level_per_eV_per_atom_of_its_element": {"Pd 4d": 0.26, "Te 5s": 0.092, "Te 5p": 0.45}}, "structure": {"cell": {"a": 4.706, "b": 8.64, "c": 4.842}, "sites": [["Mg", "2a", 0, 0, 0], ["Pd", "4d", 0, 0.1646, 0.482], ["Pd", "4e", 0.5, 0.1639, 0.1153], ["Te", "2b", 0.5, 0, 0.5943]], "relaxed_in": "r²SCAN", "starting_structure": "a calculated one from the Alexandria database"}, "ground_state": {"method": "r²SCAN", "program": "our DFT code", "energy_above_hull_meV_per_atom": 85, "magnetic_order": "none"}, "notes_on_the_results": {"notes": ["Within 1.5 eV of the Fermi level the density of states, per eV and atom and averaged over about 0.1 eV, is highest (2.07) at −1.20 eV. Within 1.5 eV of the Fermi level it is lowest (0.22) at +1.45 eV."]}, "run_times": {"this_property": ["Our DFT code, r²SCAN single point with density of states (6 atoms, 648 k-points, 3,584-point k-mesh for the density of states): 33 s on 16 vCPUs (AMD EPYC)."]}}